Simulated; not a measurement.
{"formula": "CuFeV2O7", "space_group": "C2", "property": "magnetocrystalline anisotropy and orbital moments", "method": {"name": "r²SCAN with spin–orbit coupling, in the projected form, by second variation", "program": "dft", "known_error": "On insulators with first-row d³ or high-spin d⁵ ions in our tests, it missed the measured anisotropy by up to 0.35 meV per magnetic atom. On eight of those in the DFT code, second variation missed by up to 0.13 meV, which was half of that crystal's measured value, and gave the wrong sign for one with a tiny anisotropy. r²SCAN has no unique form for spins that can tilt. On 60 random magnets with small cells, in the DFT code but with older PAW data and coarser k-meshes, the spin–orbit part in its multicollinear form, which we trust less, differed from the projected form's by a median of 21%, and had the other sign for 6. In the projected form, second variation came within 10% of self-consistent runs for 56 of the 58 of those that had both."}, "notes": ["The anisotropy is for 0 K, and includes the dipolar energy. We haven't tested the orbital moments against measurements.", "An element's sites are numbered as they come in the structure.", "The remaining notes are on the crystal's structure and ground state.", "r²SCAN binds monovalent Cu in oxides too weakly against divalent Cu and the metal, by about 0.1 eV for each Cu atom in our test against measurement. So it makes Cu₂O unstable against CuO and Cu, though the real one is stable.", "In our tests on oxides, the gap in r²SCAN with a U missed measured ones by 0.5 eV on average, and was about as often too wide as too narrow.", "r²SCAN+U can choose the wrong magnetic order, or give one to a crystal that really has none."], "caution": "Some of these results are doubtful; see the notes after them.", "values": {"anisotropy_constant_MJ_per_m3": 0.056, "anisotropy_energy_meV_per_magnetic_atom": 0.047, "easy_axis": "b", "hard_axis": "[−0.17 0 1]", "direction_is_clear_of_the_known_error": false, "orbital_moments_μB": {"spins along b": {"Cu": 0.013, "Fe": 0.026}, "spins along [1 0 0.65]": {"Cu": 0.012, "Fe": 0.026}}}, "structure": {"cell": {"a": 6.806, "b": 8.171, "c": 4.951, "beta": 105.97}, "sites": [["Cu", "2a", 0, 0, 0], ["Fe", "2a", 0, 0.3726, 0], ["V", "4c", 0.2161, 0.7196, 0.4058], ["O", "2b", 0, 0.7921, 0.5], ["O", "4c", 0.0966, 0.1917, 0.2797], ["O", "4c", 0.158, 0.5353, 0.2584], ["O", "4c", 0.2493, 0.8609, 0.1612]], "relaxed_in": "r²SCAN+U (U = 2.5 eV on Fe and 1 eV on V)", "starting_structure": "a calculated one from the Open Quantum Materials Database"}, "ground_state": {"method": "r²SCAN+U", "program": "dft", "energy_above_hull_meV_per_atom": 12, "magnetic_order": "antiferromagnetic"}, "notes_on_the_results": {"notes": ["In the calculated order, spins are opposed in all of the Fe–Fe pairs at 4.95 Å and in all at 5.32 Å. The real crystal's pattern can be another.", "Spin–orbit coupling is added to the collinear state by second variation. In r²SCAN the spin moments within atomic spheres are Cu ±0.08, Fe ±3.82, O2 ±0.08, O3 ±0.08, O4 ±0.05 μB. This calculation leaves out the U, so its moments and gap differ from the ground state's. Without spin–orbit coupling, and on a rough k-mesh, the gap is about 0.3 eV.", "The easiest direction comes out as b. Spins along [1 0 0.65] cost 0.047 meV per magnetic atom more, and along [−0.17 0 1], the hardest, 0.322. The barrier between the first two is K = 0.056 MJ/m³. K is less than semilocal functionals usually miss by in an insulator, so which direction is easier isn't settled.", "In meV per magnetic atom, the energy along [1 0 0.65] less that along b is made of +0.047 from spin–orbit coupling in second variation and +0.000 from the dipolar fields between the atoms (without a sample's shape). Half the change in each element's spin–orbit energy is Cu +0.007, Fe +0.020, V +0.021, O −0.006. That splits what two elements cause together equally between them, and would add up to the first part if second order were exact.", "Orbital moments are means over a site's atoms, projected on orthogonalised (Löwdin) atomic orbitals, in second variation, and positive where parallel to the atom's spin.", "The dipolar part is summed over the spin density of the run without spin–orbit coupling. It leaves out each atom's field on itself, taking an atom to be all the points that lie nearest to it. With touching spheres as the atoms, it would be −0.003 meV per magnetic atom, in place of +0.000.", "In its projected form, r²SCAN sees the spin density only along the direction that is being tested, so a tilt of the spins away from that direction has no exchange field.", "The finest k-mesh has 480 points, with a smearing of 0.05 eV. The directions are compared by their free energies at that smearing. The PAW data and the cutoff, of 594 eV, are the defaults of the DFT code."]}, "run_times": {"this_property": ["r²SCAN single point (22 atoms, 60 k-points, spin-polarised): 33 s on 4 vCPUs (Intel Xeon).", "NumPy and SciPy, dipolar sum over the spin density: 11 s on 4 vCPUs (Intel Xeon).", "r²SCAN single point with force-theorem magnetic anisotropy, continued from the converged state, 2 runs (22 atoms, 60 k-points, spin-polarised): 2.1 min and 7.3 min (480-point k-mesh for the non-self-consistent bands) on 4 vCPUs (Intel Xeon).", "Together these used 40 vCPU-minutes."]}}